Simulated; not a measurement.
{"formula": "MnTiN2", "space_group": "Pnma", "property": "altermagnetism and spin splitting", "method": {"name": "r²SCAN", "program": "dft", "known_error": "Its classing of a given order agreed with a second analysis for all 137 antiferromagnets in our tests, so it is as sure as the calculated order and structure."}, "notes": ["The remaining notes are on the crystal's structure and ground state.", "r²SCAN can give a metal moments that are too large, or that the real one lacks, and can choose the wrong order."], "values": {"is_altermagnet": false, "largest_spin_moment_within_a_sphere_μB": 3.41, "best_other_order_less_best_altermagnet_meV_per_magnetic_atom": -70}, "structure": {"cell": {"a": 6.083, "b": 4.183, "c": 6.972}, "sites": [["Mn", "4c", 0.0829, 0.25, 0.1244], ["Ti", "4c", 0.0853, 0.25, 0.6259], ["N", "4c", 0.4122, 0.25, 0.6343], ["N", "4c", 0.4207, 0.25, 0.1171]], "relaxed_in": "r²SCAN", "starting_structure": "a calculated one from the Alexandria database"}, "ground_state": {"method": "r²SCAN", "program": "dft", "energy_above_hull_meV_per_atom": 1, "magnetic_order": "antiferromagnetic"}, "notes_on_the_results": {"notes": ["In the calculated order, spins are opposed in all of the Mn–Mn pairs at 2.90 Å and in all at 3.51 Å. The real crystal's pattern can be another.", "It isn't an altermagnet, since an inversion takes one spin's atoms to the other's, which makes the two spins' bands the same at every k-point. Of the orders that were searched, the best altermagnet lies 70 meV per Mn higher. That compares the best order of each sort on the structure and k-points of the search's rougher runs, and so leaves out what each gains by relaxing."]}}